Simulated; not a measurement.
{"formula": "FeAl3", "space_group": "P4_2/mnm", "property": "Mössbauer parameters", "of": {"nucleus": "57Fe"}, "method": {"name": "r²SCAN", "program": "dft", "known_error": "In our tests its isomer shifts missed 37 measured ones by 0.07 mm/s on average, and its splittings were typically a quarter off, but far more in FeSi, FeP and FeSe and where d orbitals are nearly degenerate."}, "notes": ["The parameters are for atoms at rest. The splitting has the sign of eQVzz, for the excited nucleus's tabulated quadrupole moment Q of +160 mb (Stone, IAEA, INDC(NDS)-0833, 2021).", "The isomer shift is against α-iron, at room temperature, from the density at the nucleus by a straight line that is fitted to measured shifts.", "Where the asymmetry is near 1, the signs and Vzz's axis say little.", "The remaining notes are on the crystal's structure and ground state.", "r²SCAN puts the magnetic metals Cr, Fe and Co too low in energy beside many of their compounds, so one that has been made can seem unstable, most of all where that element is among its competing phases.", "In an intermetallic compound, boride, carbide or silicide of a transition metal, the gap in r²SCAN can be too wide as well as too narrow."], "values": {"sites": {"Fe": {"isomer_shift_mm_per_s": 0.03, "quadrupole_splitting_mm_per_s": 0.33, "Vzz_1e21_V_per_m2": 1.75, "asymmetry": 0.93, "Vzz_axis": "along c"}}}, "structure": {"cell": {"a": 6.239, "c": 6.266}, "sites": [["Fe", "4f", 0.1545, 0.1545, 0], ["Al", "4c", 0, 0.5, 0], ["Al", "8j", 0.344, 0.344, 0.2628]], "relaxed_in": "r²SCAN", "starting_structure": "a calculated one from the Alexandria database"}, "ground_state": {"method": "r²SCAN", "program": "dft", "energy_above_hull_meV_per_atom": 19, "magnetic_order": "none"}, "notes_on_the_results": {"notes": ["By Löwdin's projections, Fe's d orbitals hold 7.23 electrons, and dxy + dx²−y² − (dxz + dyz)/2 − dz² is +0.02, with z along the axis of Vzz. These counts move charge from anions to cations, so they compare only between sites with like neighbours, and to about 0.03 electron. A positive imbalance makes Vzz more positive, but uneven p orbitals, which aren't counted, often outweigh it."]}, "run_times": {"this_property": ["r²SCAN single point with electric field gradients (16 atoms, 150 k-points): 9 s on 4 vCPUs (Intel Xeon).", "r²SCAN single point (16 atoms, 150 k-points): 13 s on 4 vCPUs (Intel Xeon).", "Together these used 88 vCPU-seconds."]}}